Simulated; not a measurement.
{"formula": "Cs2MgI2Br2", "space_group": "I4/mmm", "property": "electric field gradients and quadrupole couplings", "method": {"name": "r²SCAN+rVV10", "program": "dft", "known_error": "In our tests on 74 crystals, 83 quadrupole couplings of various elements lay typically 10% from the measured ones, and within 25% four times in five, though small ones can be far off."}, "notes": ["The gradients are for atoms at rest. Vzz is the tensor's principal value of largest size. A coupling is the size of eQVzz/h, for the isotope's tabulated quadrupole moment Q (Stone, IAEA, INDC(NDS)-0833, 2021).", "Spin–orbit coupling is left out, which can move the gradients at and beside I. In our tests it moved some heavy elements' by next to nothing, and Bi's in Bi₂Se₃ by over half.", "The remaining notes are on the crystal's structure and ground state.", "The gap of a halide in r²SCAN+rVV10 is typically 25 to 35% too narrow, by our tests.", "With spin–orbit coupling a gap in r²SCAN+rVV10 is usually too narrow, so it needn't be nearer the real one than the gap without."], "values": {"sites": {"Cs": {"Vzz_1e21_V_per_m2": -2.8, "asymmetry": 0.0, "isotope": "133Cs", "quadrupole_coupling_size_MHz": 0.232, "highest_NQR_line_MHz": 0.05}, "Mg": {"Vzz_1e21_V_per_m2": -1.07, "asymmetry": 0.0, "isotope": "25Mg", "quadrupole_coupling_size_MHz": 5.14, "highest_NQR_line_MHz": 1.54}, "I": {"Vzz_1e21_V_per_m2": 24.7, "asymmetry": 0.2, "isotope": "127I", "quadrupole_coupling_size_MHz": 410, "highest_NQR_line_MHz": 122}, "Br": {"Vzz_1e21_V_per_m2": 11.8, "asymmetry": 0.0, "Vzz_axis": "along c (towards a neighbouring Mg)", "isotope": "79Br", "quadrupole_coupling_size_MHz": 87.7, "highest_NQR_line_MHz": 43.9}}}, "structure": {"cell": {"a": 5.797, "c": 17.522}, "sites": [["Cs", "4e", 0, 0, 0.3534], ["Mg", "2a", 0, 0, 0], ["I", "4c", 0, 0.5, 0], ["Br", "4e", 0, 0, 0.1515]], "relaxed_in": "r²SCAN+rVV10", "starting_structure": "a calculated one from the Alexandria database"}, "ground_state": {"method": "r²SCAN+rVV10", "program": "dft", "energy_above_hull_meV_per_atom": 84, "magnetic_order": "none"}, "notes_on_the_results": {"notes": ["By Löwdin's projections, Br's p orbital along the axis of Vzz holds 1.82 electrons, and the two across it 1.89 each on average. These counts move charge from anions to cations, so they compare only between sites with like neighbours, and to about 0.03 electron. In our tests an imbalance of under 0.2 electron followed the gradient poorly."]}, "run_times": {"this_property": ["r²SCAN+rVV10 single point with electric field gradients (7 atoms, 147 k-points): 7 s on 4 vCPUs (AMD EPYC).", "r²SCAN+rVV10 single point (7 atoms, 147 k-points): 8 s on 4 vCPUs (AMD EPYC).", "Together these used 60 vCPU-seconds."]}}